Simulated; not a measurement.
{"formula": "C16H14N4O6", "space_group": "C2/c", "property": "relaxed structure and formation energy", "method": {"name": "r²SCAN+rVV10", "program": "dft", "known_error": "On molecular and organic crystals with hydrogen in our tests, none with a Hubbard U, it put 14 formation energies 0.1 eV per atom below their measured enthalpies, and made volumes 5% too small, on average. Its competing phases and elements may have used any of our builds. Put on one zero, their energies agreed within 0.13 meV per atom in nine of ten, but about one magnetic run in fifty ended in another state."}, "notes": ["A learned potential took the relaxation's first steps, and DFT finished it. No distortion of lower symmetry was looked for, except any that an order of spins or orbitals brings, so the crystal may be unstable against one.", "The hull is built from a list of measured and predicted phases of these elements, in the same method. Most of those were relaxed by a learned potential and then loosely by DFT, which in a few left the potential's cell as it was.", "The formation energy leaves out zero-point energy, which matters with so much hydrogen, and in our tests those of compounds rich in N–H bonds lay 0.06 to 0.19 eV per atom below their measured enthalpies.", "The cohesive energy is relative to free atoms, and not to free molecules.", "An organic compound can lie far above the hull and still keep, since its bonds change only over high barriers.", "The groups are judged by their atoms' distances, and leave out bonds to metals.", "A label such as C1 counts that element's sites, in the structure's order.", "The formation energy is relative to graphite, H₂ molecules, O₂ molecules and N₂ molecules.", "Our list of phases has no other structure of this formula, so none was compared."], "caution": "Some of these results are doubtful; see the notes after them.", "values": {"formation_energy_eV_per_atom": -0.312, "energy_above_hull_meV_per_atom": 230, "cohesive_energy_eV_per_atom": 5.12, "band_gap_eV": 1.29, "gap_is_direct": false, "least_direct_gap_eV": 1.33, "density_g_per_cm3": 1.67, "volume_Å3_per_atom": 8.91, "magnetic_order": "none", "covalent_groups_of_non_metals_per_formula_unit": {"C4O4": 1, "C6H7N2O": 2}, "dimensions_of_bonding": 0, "is_polar": false, "nearest_neighbours_Å": {"H–N": 1.02, "C–H": 1.08, "C–O": 1.24, "C–C": 1.38}, "neighbours": {"C1 and C2": "1 O at 1.24 to 1.26 Å and 2 C at 1.45 to 1.49 Å", "C3 and C4": "1 H at 1.08 Å, 1 N at 1.34 Å and 1 C at 1.38 Å (N–C–C 120°)", "C5 and C6": "1 H at 1.08 Å and 2 C at 1.38 to 1.40 Å (C–C–C 119°)", "C7": "3 C (1 at 1.39, 1 at 1.40 and 1 at 1.50 Å)", "C8": "1 O at 1.24 Å, 1 N at 1.33 Å (O–C–N 124°) and 1 C at 1.50 Å", "H1": "1 N at 1.10 Å, facing 1 O at 1.47 Å (N–H···O 169°)", "H2, H3, H5 and H6": "1 C at 1.08 Å", "H4 and H7": "1 N at 1.02 to 1.03 Å, facing 1 O at 1.83 to 1.85 Å (N–H···O 168 to 171°)", "O1, O2 and O3": "1 C at 1.24 to 1.26 Å", "N1": "1 H at 1.10 Å and 2 C at 1.34 Å (C–N–C 122°)", "N2": "2 H at 1.02 and 1.03 Å (119° apart) and 1 C at 1.33 Å"}, "lowest_mixture_of_other_formulas": [{"formula": "NH4CH2O2N", "space_group": "Ibam", "share_of_atoms": 0.412, "formation_energy_eV_per_atom": -0.731, "structure_is_from": "the Materials Project"}, {"formula": "C", "share_of_atoms": 0.338}, {"formula": "NH4HCO3", "space_group": "Pccn", "share_of_atoms": 0.25, "formation_energy_eV_per_atom": -0.965, "structure_is_from": "the Materials Project"}], "energy_above_that_mixture_meV_per_atom": 230}, "structure": {"cell": {"a": 11.36, "b": 10.538, "c": 12.315, "beta": 104.85}, "sites": [["C", "8f", 0.0206, 0.2244, 0.199], ["C", "8f", 0.0212, 0.3638, 0.1976], ["C", "8f", 0.117, 0.3147, 0.9174], ["C", "8f", 0.1223, 0.093, 0.9002], ["C", "8f", 0.1481, 0.3306, 0.8169], ["C", "8f", 0.1516, 0.1032, 0.7986], ["C", "8f", 0.1644, 0.2233, 0.7557], ["C", "8f", 0.1952, 0.2301, 0.6441], ["H", "8f", 0.0803, 0.1835, 0.0355], ["H", "8f", 0.0994, 0.3923, 0.9687], ["H", "8f", 0.1097, 0.0032, 0.9384], ["H", "8f", 0.1344, 0.4151, 0.6171], ["H", "8f", 0.158, 0.4262, 0.7886], ["H", "8f", 0.1606, 0.0192, 0.7509], ["H", "8f", 0.2011, 0.3492, 0.5159], ["O", "8f", 0.0464, 0.1396, 0.1366], ["O", "8f", 0.0469, 0.4441, 0.1336], ["O", "8f", 0.2338, 0.1337, 0.6068], ["N", "8f", 0.1053, 0.1978, 0.956], ["N", "8f", 0.1785, 0.3414, 0.5911]], "relaxed_in": "r²SCAN+rVV10", "before_relaxation": {"source": "a measured one from the Crystallography Open Database", "space_group": "C2/c", "cell": {"a": 11.959, "b": 10.691, "c": 12.257, "beta": 104.93}, "sites": [["C", "8f", 0.0207, 0.2288, 0.2], ["C", "8f", 0.0218, 0.3654, 0.1977], ["C", "8f", 0.1172, 0.3107, 0.92], ["C", "8f", 0.1208, 0.0939, 0.901], ["C", "8f", 0.1475, 0.3277, 0.8196], ["C", "8f", 0.1501, 0.1044, 0.7994], ["C", "8f", 0.1635, 0.2229, 0.7575], ["C", "8f", 0.1953, 0.2311, 0.6455], ["H", "8f", 0.075, 0.181, 0.041], ["H", "8f", 0.1051, 0.3817, 0.9622], ["H", "8f", 0.1121, 0.0132, 0.9302], ["H", "8f", 0.1381, 0.4002, 0.6135], ["H", "8f", 0.1573, 0.4095, 0.7933], ["H", "8f", 0.1609, 0.0317, 0.7587], ["H", "8f", 0.1964, 0.3464, 0.5242], ["O", "8f", 0.0472, 0.1431, 0.1386], ["O", "8f", 0.0476, 0.4451, 0.135], ["O", "8f", 0.2372, 0.1382, 0.6103], ["N", "8f", 0.1046, 0.1958, 0.959], ["N", "8f", 0.1762, 0.3397, 0.591]]}}, "measured": ["Measured at 150 K: a = 11.959 Å, b = 10.691 Å, c = 12.257 Å and β = 104.93° (Acta Crystallographica C, 2005; COD 2015204). The relaxed volume is 5.9% smaller. In the measured cell, the relaxed fractional coordinates put every atom but H within 0.07 Å of its measured place, and every H within 0.19 Å. A measured place of H is often rough, above all where it was found with X-rays, which hardly see H and put it too near the atom that it is bonded to."], "notes_on_the_results": {"notes": ["Its volume ends 6% smaller than in the measured structure from which it began. The calculation leaves out thermal and zero-point expansion.", "The strongest bonds, judged by their lengths, form separate C₆H₇ON₂ and C₄O₄ groups, and the shortest contact between those is H–O at 1.47 Å. Between atoms other than H it is O–N at 2.56 Å.", "No moments survive from a start with parallel spins.", "The band gap is indirect, from the zone-boundary point k = (0.5, 0.5, 0) to Γ. The least direct gap lies at Γ. Here k is in the reciprocal axes of the conventional cell.", "In our tests on crystals of molecules, so narrow a gap in r²SCAN+rVV10 was typically 25 to 40% narrower than HSE06's, which may itself be too narrow."]}, "run_times": {"relaxation_and_ground_state": ["The learned potential PET-MAD, first guess at the structure, which DFT may not use (80 atoms): 48 s on 4 vCPUs (AMD EPYC).", "r²SCAN+rVV10 single point (80 atoms, 16 k-points, spin-polarised): 8 s on 16 vCPUs (AMD EPYC).", "r²SCAN+rVV10 relaxation, 3 runs (80 atoms): from 18 s (16 k-points, 2 steps) to 37 s (16 k-points, 12 steps) on 16 vCPUs (Intel Xeon), summing to 78 s.", "r²SCAN+rVV10 single point with band energies, 2 runs (80 atoms, 16 k-points): 19 s (bands at 28 k-points) and 30 s (bands at 52 k-points) on 16 vCPUs (Intel Xeon).", "Together these used 39 vCPU-minutes."]}}